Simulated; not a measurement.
{"formula": "BiOsSe", "space_group": "P2_1/c", "property": "spin–orbit splittings at the band edges", "method": {"name": "r²SCAN with spin–orbit coupling", "program": "dft", "known_error": "In our tests on 11 semiconductors with no atom heavier than tellurium, r²SCAN's split-off energies were typically 5% under the measured ones (in Carrier and Wei, arXiv:cond-mat/0403409), while its gaps are usually too narrow, and its spin splittings have had only one test against measurement (Sakano et al., arXiv:1205.3005)."}, "notes": ["The bands, and so the gap, were made self-consistent with spin–orbit coupling, with no atom moved.", "The crystal has an inversion, which with time reversal keeps every level twofold, so no band's spins are split.", "Coordinates of k are in the reciprocal axes of the conventional cell."], "caution": "The crystal's structure or ground state is in some doubt; see the notes after the results.", "values": {"r²SCAN_gap_without_the_coupling_eV": 0.71, "r²SCAN_gap_with_the_coupling_eV": 0.62, "valence_top_at": "zone-boundary point k = (0.5, 0, 0)", "conduction_bottom_at": "near k = (0.56, 0.49, −0.42)", "valence_spin_splitting_meV": 0, "valence_spin_splitting_coefficient_α_eV_Å": 0, "conduction_spin_splitting_meV": 0, "conduction_spin_splitting_coefficient_α_eV_Å": 0}, "structure": {"cell": {"a": 6.573, "b": 6.451, "c": 6.587, "beta": 113.2}, "sites": [["Bi", "4e", 0.1444, 0.1379, 0.3771], ["Os", "4e", 0.2966, 0.513, 0.3029], ["Se", "4e", 0.353, 0.635, 0.6782]], "relaxed_in": "r²SCAN", "starting_structure": "a calculated one from the Materials Project"}, "ground_state": {"method": "r²SCAN", "program": "dft", "energy_above_hull_meV_per_atom": 205, "magnetic_order": "none"}, "notes_on_the_results": {"notes": ["Without the coupling, neither edge is a threefold level that lies clear of the other bands, so no split-off energy is given.", "The remaining notes are on the crystal's structure and ground state.", "Spin–orbit coupling narrows the gap in r²SCAN little, if at all. In our tests on such compounds of Pb, Bi or Po, that gap was typically 20 to 30% narrower than HSE06's, which may itself be too wide."]}, "run_times": {"this_property": ["r²SCAN+SOC single point with band energies (12 atoms, 64 k-points, with a search for the band edges over many further k-points): 27 s on 16 vCPUs (AMD EPYC)."]}}